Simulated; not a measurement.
{"material": "Fm-3m Pt(100) on P2₁3 CoSi(100)", "family": "joints between two conductors", "design": {"substrate": "CoSi", "film": "Pt", "fit": 1}, "method": "One abrupt interface between two stoichiometric slabs in vacuum, at 0 K, with the film strained to the substrate. Indices are on the axes of each space group's standard setting. Each crystal was relaxed beforehand in r²SCAN+rVV10 in VASP. The learned potential PET-MAD ranked its faces and endings, and with D3 chose the arrangement, and but for magnetic metals and some other magnets set the film's thinning and inner displacements and each slab's far face, which DFT holds as they are. r²SCAN+rVV10 in our DFT code (PAW, 480 eV, dipole correction) relaxed up to 6 Å on each side of the interface, and the same atoms of each slab alone, for up to three pairs of endings. The values are those of the pair with the highest work of separation less the cost of its two cuts, which is the potential's less what the bare slabs gain in DFT.", "check_against_measurements": {"summary": "The works were compared with published values for 30 pairs. The 6 pairs of solid elements, whose values rest on estimated surface energies, were 0.27 J/m² off (root mean square), but the 24 of a metal on a carbide, nitride or boride, mostly measured as liquid drops and then raised by 28% (the median by which the solid metals' calculated surface energies exceed their liquids' measured surface tensions), were 1.3 J/m² too high on average, and their differences hardly beat predicting none (1.15 against 1.26 J/m²). The work functions of 41 faces, nearly all of elements, were 0.31 eV off, and 0.11 eV too low on average. Works between other compounds, and the distance, are unchecked. About a fifth of the library was added after this comparison: most of its magnets, ordered alloys and semimetals, every crystal of over 24 atoms, and those with Pr, Nd or a noble gas.", "properties": {"work of separation": {"bar": "missed, with an error in a change of 1.18 J/m², against a bar of 0.45 and 1.44 for predicting no change", "least_change_taken_as_resolved": "1.45 J/m²"}, "contact potential": {"bar": "missed, with an error in a change of 0.41 eV, against a bar of 0.30 and 0.82 for predicting no change", "least_change_taken_as_resolved": "0.45 eV"}}}, "warnings": ["Nothing tests how far the two crystals would react in time, or whether this interface could be grown. Other faces, endings or oxygen contents can give very different values."], "substrate": {"formula": "CoSi", "space_group": "P2_13", "lattice_lengths_A": [4.376, 4.376, 4.376], "face": "(100)", "cells_in_the_ending": 1, "outer_planes_before_relaxing": "CoSi, CoSi at 0.9 Å, CoSi at 2.2 Å", "on_the_relaxed_bare_face": "each element's outermost atom lies at a depth of 0.0 Å for Si and 0.0 Å for Co", "bare_work_function_eV": 4.6}, "film": {"formula": "Pt", "space_group": "Fm-3m", "lattice_lengths_A": [3.935, 3.935, 3.935], "face": "(100)", "cells_in_the_ending": 1, "outer_planes_before_relaxing": "Pt, Pt at 2.0 Å", "note": "The lattice lengths are the unstrained crystal's, and the bare levels the strained film's.", "bare_work_function_eV": 5.83}, "fit": "5 cells of Pt(100) on 2 of CoSi(100), with [031] along [011], in 38.3 Å² and 78 atoms; the film is strained by −0.5% and −0.5% in the plane and +1.0% along its normal", "values": {"work_of_separation_J_per_m2": 4.38, "shortest_distance_across_A": 2.26, "contact_potential_eV": 1.23}, "standard_errors": {}, "definitions": {"work_of_separation_J_per_m2": "The energy to part the interface into two relaxed slabs, with the film still strained.", "shortest_distance_across_A": "The shortest distance between an atom of the substrate and one of the film.", "contact_potential_eV": "The film's work function less the substrate's, on the bare faces that join."}, "search": ["the learned potential PET-MAD, with D3's dispersion, relaxed 32 placings, and has a work of separation of 4.42 J/m² for this one", "CoSi ends, before relaxing and in one cell of its face, in CoSi, CoSi at 0.9 Å, CoSi at 2.2 Å"], "other_endings": [], "bonding": "shortest distance across 2.26 Å (Pt–Si, the film's atom first); contacts within 1.17 times their covalent radii and 0.7 Å of both atoms' shortest: Pt–Si 15.7 per nm² at 2.26–2.79 Å, Pt–Co 20.9 per nm² at 2.35–3.01 Å", "structure": {"cell_A": [[4.376, 4.376, 0.0], [-4.376, 4.376, 0.0], [0.0, 0.0, 38.4]], "symbols": "Co Si Si Co Co Si Si Co Co Si Si Co Co Si Si Co Co Si Si Co Co Si Si Co Co Si Si Co Co Si Si Co Co Si Si Co Co Si Si Co Co Si Si Co Co Si Si Co Pt Pt Pt Pt Pt Pt Pt Pt Pt Pt Pt Pt Pt Pt Pt Pt Pt Pt Pt Pt Pt Pt Pt Pt Pt Pt Pt Pt Pt Pt", "substrate_atoms": 48, "positions_from_the_learned_potential_A": [[0.47, 1.76, 7.54], [-1.71, 6.94, 7.48], [0.42, 3.94, 8.12], [-1.73, 4.79, 8.35], [1.74, 2.65, 9.63], [-0.41, 6.15, 9.62], [-2.61, 4.78, 10.43], [-0.46, 8.28, 10.51], [0.46, 1.72, 11.77], [-1.78, 6.97, 11.81], [0.41, 3.97, 12.62], [-1.73, 4.83, 12.67], [1.73, 2.64, 13.94], [-0.41, 6.15, 13.99], [-2.6, 4.78, 14.79], [-0.46, 8.29, 14.86], [0.46, 1.7, 16.09], [2.6, 2.61, 16.16], [0.4, 3.97, 16.98], [-1.74, 4.86, 16.97], [1.69, 2.62, 18.22], [-0.41, 6.13, 18.4], [-2.66, 4.91, 19.06], [-0.34, 8.24, 19.13], [0.47, 6.13, 7.54], [-1.71, 2.56, 7.48], [0.42, 8.32, 8.12], [2.64, 4.79, 8.35], [-2.64, 2.65, 9.63], [-0.41, 1.77, 9.62], [1.77, 4.78, 10.43], [-0.46, 3.9, 10.51], [0.46, 6.1, 11.77], [-1.78, 2.59, 11.81], [0.41, 8.34, 12.62], [2.64, 4.83, 12.67], [1.73, 7.02, 13.94], [-0.41, 1.78, 13.99], [1.79, 4.78, 14.81], [-0.46, 3.91, 14.85], [0.47, 6.08, 16.1], [-1.76, 2.58, 16.2], [-3.95, 3.96, 16.98], [2.66, 4.83, 17.06], [1.73, 6.98, 18.26], [-0.47, 1.75, 18.6], [1.8, 4.6, 19.24], [-0.55, 3.96, 19.04], [0.65, 1.36, 30.92], [-0.22, 3.11, 28.99], [0.65, 1.36, 27.02], [-0.21, 3.12, 25.04], [0.67, 1.35, 23.09], [-0.19, 3.07, 21.2], [-1.1, 4.86, 30.92], [-1.97, 6.61, 28.99], [-1.1, 4.86, 27.02], [-1.96, 6.6, 25.03], [-1.09, 4.92, 23.0], [-2.04, 6.72, 20.78], [-0.22, 7.49, 30.92], [3.28, 4.86, 28.99], [-0.22, 7.49, 27.02], [3.25, 4.86, 25.04], [-0.28, 7.48, 22.99], [3.16, 5.01, 21.13], [-1.97, 2.24, 30.92], [-2.85, 3.99, 28.99], [-1.97, 2.24, 27.02], [-2.86, 4.0, 25.04], [-2.03, 2.27, 23.1], [-2.86, 3.99, 21.11], [1.53, 3.99, 30.92], [0.65, 5.74, 28.99], [1.53, 3.99, 27.02], [0.64, 5.76, 25.03], [1.51, 4.01, 23.07], [0.51, 5.86, 20.7]], "relaxed_positions_A": [[0.47, 1.76, 7.54], [-1.71, 6.94, 7.48], [0.42, 3.94, 8.12], [-1.73, 4.79, 8.35], [1.74, 2.65, 9.63], [-0.41, 6.15, 9.62], [-2.61, 4.78, 10.43], [-0.46, 8.28, 10.51], [0.46, 1.72, 11.77], [-1.78, 6.97, 11.81], [0.41, 3.97, 12.62], [-1.73, 4.83, 12.67], [1.73, 2.64, 13.94], [-0.41, 6.15, 13.99], [-2.6, 4.78, 14.8], [-0.46, 8.3, 14.86], [0.45, 1.71, 16.12], [2.59, 2.6, 16.16], [0.39, 3.98, 17.0], [-1.75, 4.85, 17.0], [1.67, 2.63, 18.24], [-0.42, 6.13, 18.44], [-2.68, 4.92, 19.08], [-0.36, 8.24, 19.18], [0.47, 6.13, 7.54], [-1.71, 2.56, 7.48], [0.42, 8.32, 8.12], [2.64, 4.79, 8.35], [-2.64, 2.65, 9.63], [-0.41, 1.77, 9.62], [1.77, 4.78, 10.43], [-0.46, 3.9, 10.51], [0.46, 6.1, 11.77], [-1.78, 2.59, 11.81], [0.41, 8.34, 12.62], [2.64, 4.83, 12.67], [1.73, 7.02, 13.94], [-0.41, 1.78, 13.99], [1.78, 4.78, 14.81], [-0.46, 3.91, 14.86], [0.47, 6.09, 16.13], [-1.77, 2.58, 16.2], [-3.96, 3.95, 16.99], [2.65, 4.82, 17.09], [1.71, 6.98, 18.3], [-0.47, 1.75, 18.57], [1.8, 4.61, 19.26], [-0.58, 3.95, 19.11], [0.67, 1.36, 30.94], [-0.21, 3.11, 29.01], [0.67, 1.36, 27.03], [-0.2, 3.11, 25.06], [0.69, 1.33, 23.11], [-0.19, 3.06, 21.25], [-1.08, 4.86, 30.94], [-1.96, 6.61, 29.01], [-1.08, 4.86, 27.03], [-1.95, 6.6, 25.06], [-1.08, 4.91, 23.04], [-2.04, 6.71, 20.78], [-0.2, 7.48, 30.94], [3.3, 4.86, 29.01], [-0.21, 7.48, 27.03], [3.28, 4.85, 25.06], [-0.25, 7.46, 23.02], [3.16, 5.01, 21.18], [-1.95, 2.23, 30.94], [-2.83, 3.98, 29.01], [-1.96, 2.23, 27.03], [-2.84, 3.99, 25.08], [-2.01, 2.26, 23.15], [-2.86, 3.95, 21.11], [1.55, 3.98, 30.94], [0.67, 5.73, 29.01], [1.54, 3.98, 27.03], [0.65, 5.74, 25.06], [1.54, 3.99, 23.1], [0.5, 5.81, 20.74]], "largest_force_eV_per_A": 0.018}, "run_times": ["structure search with the learned potential PET-MAD and D3 (78 atoms): 127 s on 16 vCPUs (AMD EPYC).", "r²SCAN+rVV10 relaxation of a slab in our DFT code, 3 runs (30 to 78 atoms): 21 to 271 s each on 16 vCPUs (AMD EPYC).", "r²SCAN+rVV10 single point of a slab in our DFT code, 3 runs (30 to 78 atoms): 28 to 232 s each on 16 vCPUs (AMD EPYC)."]}